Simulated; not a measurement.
{"formula": "CoSe2", "space_group": "Pa-3", "property": "relaxed structure and ground state", "method": {"name": "optB86b-vdW", "program": "VASP 6.6.1", "in_general": "The crystal is relaxed with density functional theory in VASP, a plane-wave PAW code, using optB86b-vdW, a nonlocal van der Waals functional, with spin. DFT starts from a learned potential's guess (PET-MAD or PET-OMat) where that lies near the starting structure, and from the starting structure too where the guess goes far. A few collinear magnetic orders are tried wherever a moment survives, and the relaxation keeps the starting symmetry unless such an order lowers it. All this is at 0 K, for perfectly ordered crystals, without zero-point energy, spin–orbit coupling or a Hubbard U. VASP gives the energies, forces and stresses, and our own optimiser moves the atoms and the cell, with the stress corrected for the finite cutoff.", "caveats": ["The ground state's runs didn't search the filling of the open d or f shell, so a state of lower energy, perhaps with a gap, may have been missed."]}, "caution": "Some of these results are doubtful; see the notes after them.", "values": {"volume_Å3_per_atom": 16.28, "density_g_per_cm3": 7.38, "formation_energy_eV_per_atom": -0.322, "band_gap_eV": 0.0, "magnetic_order": "ferromagnetic", "net_spin_moment_μB_per_formula_unit": 0.11, "largest_atomic_spin_moment_μB": 0.1}, "structure": {"cell": {"a": 5.802}, "sites": [["Co", "4a", 0, 0, 0], ["Se", "8c", 0.3715, 0.3715, 0.3715]], "relaxed_in": "optB86b-vdW", "starting_structure": "a measured one from the Crystallography Open Database", "before_relaxation": {"space_group": "Pa-3", "cell": {"a": 5.859}, "sites": [["Co", "4a", 0, 0, 0], ["Se", "8c", 0.3795, 0.3795, 0.3795]]}}, "measured": ["Measured at an unlisted temperature: a = 5.859 Å (Acta Chemica Scandinavica, 1969; COD 9012536). The relaxed volume is 2.9% smaller. In the measured cell, the relaxed fractional coordinates put every atom within 0.09 Å of its measured place."], "notes_on_the_results": {"notes": ["Relaxed CoSe₂: space group Pa-3, 12 atoms in the primitive cell, 16.28 Å³ per atom, 7.38 g/cm³", "Neighbours: Co has 6 Se at 2.40 Å [CoSe₆ octahedron, angles 84 to 96°]. Se has 3 Co at 2.40 Å and 1 Se at 2.58 Å.", "Formation energy: −0.322 eV per atom, from ferromagnetic hcp Co (space group P6_3/mmc) and trigonal Se (space group P3_121).", "Magnetism: undecided, since the lowest states are too close to rank with confidence. The results here are for one of them, which is ferromagnetic, with a net moment of 0.11 μB per formula unit (μ₀M = 0.026 T). The moments within atomic spheres, whose radii are about 0.4 of each atom's shortest bond and so grow with it, are Co 0.10 μB. DFT often gives a metal weak moments that the real one lacks, so these may not be real.", "This is the lowest state found from 16 collinear starts. On the structure relaxed from parallel spins, rougher runs with fewer k-points give the states these energies in meV per Co, by the share of Co–Co pairs that are opposed: parallel (0.2 μB on Co), 0; 1/3 at 4.10 Å (0.3 μB on Co), +8.5; no moments, +9.8. With the full k-points, and relaxed only where that promised a gain, the best other state lies 0.4 meV per Co higher.", "Band gap (optB86b-vdW): none, so it is a metal. The density of states at the Fermi level, averaged over about 0.1 eV, is 0.90 per eV per atom. Its spin polarisation is 5%, in favour of the minority spin."]}, "run_times": {"this_calculation": ["VASP, optB86b-vdW single point, 21 runs (12 atoms): from 50 s (128 k-points, light settings) to 6.9 min (108 k-points, spin-polarised, light settings) on 16 vCPUs, summing to 48 min.", "VASP, optB86b-vdW single point, 7 runs (24 atoms, spin-polarised, light settings): from 5.7 min to 12 min (both of those: 4×4×4 k-mesh) on 32 vCPUs (AMD EPYC), summing to 53 min.", "The learned potential PET-OMat, finite-difference Hessian to precondition DFT's relaxation, 3 runs (12 atoms): 6 to 7 s each on 4 vCPUs (Intel Xeon), summing to 20 s.", "VASP, optB86b-vdW relaxation, 3 runs (12 atoms, 5×5×5 k-mesh, spin-polarised): from 4.2 min (3 steps) to 10 min (5 steps) on 16 vCPUs, summing to 23 min.", "VASP, optB86b-vdW single point with band energies (12 atoms, 250 k-points, bands at 65 k-points, spin-polarised): 4.6 min on 16 vCPUs (Intel Xeon).", "Together these used 48 vCPU-hours."]}}